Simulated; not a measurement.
{"formula": "SrPd2In3", "space_group": "Cmcm", "property": "Bader charges", "method": {"name": "r²SCAN, with Bader's analysis of the density", "program": "our DFT code", "known_error": "In our tests on over 100 crystals, our DFT code's and VASP's mean charges of an element differed by 0.01 e in the median, and by about 0.3 e at most, in perchlorates, where our DFT code's match a calculation with all the electrons."}, "notes": ["Sites are numbered by element in the order of the structure's list, and are given only where an element's atoms differ by 0.05 e or more.", "A Bader charge is not an oxidation state: in a salt it's usually smaller, and in an alloy it also counts how the atoms share the space.", "Our own script averages the atoms' charges, and gives any maximum of the density on a bond between two like atoms of a non-metal or metalloid to those atoms.", "Electrons between the atoms, as in an electride, count as an atom's unless the density has a maximum there."], "structure": {"cell": {"a": 10.512, "b": 8.931, "c": 5.867}, "sites": [["Sr", "4c", 0, 0.1416, 0.25], ["Pd", "8e", 0.2783, 0, 0], ["In", "4c", 0, 0.5254, 0.25], ["In", "8g", 0.1794, 0.7754, 0.25]], "relaxed_in": "r²SCAN", "starting_structure": "a guess, made by putting other elements into a known structure and scaling its cell"}, "values": {"mean_charges_e": {"Sr": 1.36, "Pd": -0.8, "In": 0.08}, "charges_of_unlike_sites_e": {"In1": 0.2, "In2": 0.02}, "mean_basin_volumes_Å3": {"Sr": 21.0, "Pd": 22.4, "In": 24.0}}, "ground_state": {"method": "r²SCAN", "program": "our DFT code", "energy_above_hull_meV_per_atom": 48, "magnetic_order": "none"}, "notes_on_the_results": {"notes": ["The remaining notes are on the crystal's structure and ground state.", "Another structure of this formula, one from Alexandria in space group C2/m, lies 10 meV per atom below the crystal."]}, "run_times": {"this_property": ["Our DFT code, r²SCAN single point with Bader charges (12 atoms, 336 k-points): 15 s on 16 vCPUs (Intel Xeon)."]}}